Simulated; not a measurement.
{"formula": "CrNi2Pd6", "space_group": "Fmmm", "property": "relaxed structure and formation energy", "method": {"name": "r²SCAN", "program": "dft", "known_error": "On magnetic metals in our tests, it missed measured formation enthalpies by 0.08 eV per atom and volumes by 2% on average. Its competing phases and elements may have used any of our builds. Put on one zero, their energies agreed within 0.13 meV per atom in nine of ten, but about one magnetic run in fifty ended in another state."}, "notes": ["A learned potential took the relaxation's first steps, and DFT finished it. No distortion of lower symmetry was looked for, except any that an order of spins or orbitals brings, so the crystal may be unstable against one.", "The hull is built from a list of measured and predicted phases of these elements, in the same method. Most of those were relaxed by a learned potential and then loosely by DFT, which in a few left the potential's cell as it was.", "In our tests the cohesive energies of 22 transition metals missed by 0.4 eV per atom on average, and a compound carries its elements' errors in proportion.", "The states at the Fermi level are averaged over about 0.1 eV.", "A label such as Pd1 counts that element's sites, in the structure's order.", "Our list of phases has no other structure of this formula, so none was compared.", "r²SCAN puts the magnetic metals Cr, Fe and Co too low in energy beside many of their compounds, so one that has been made can seem unstable, most of all where that element is among its competing phases. In our tests, the formation energies of CoSb, Co₂P, Zr₂Co, HfCo₂, FeGe, FeSi and Cr₃Si lay about 0.1 to 0.2 eV per atom above measured ones, but those of Pt's alloys with Cr or Fe (CrPt₃, FePt, FePt₃ and Fe₃Pt) lay about as far below.", "r²SCAN can give a metal moments that are too large, or that the real one lacks, and can choose the wrong order."], "values": {"formation_energy_eV_per_atom": -0.059, "energy_above_hull_meV_per_atom": 22, "cohesive_energy_eV_per_atom": 4.21, "band_gap_eV": 0.0, "states_at_fermi_level_per_eV_per_atom": 0.92, "unenhanced_sommerfeld_coefficient_mJ_per_K2_per_mol_of_atoms": 2.17, "density_g_per_cm3": 10.71, "volume_Å3_per_atom": 13.92, "magnetic_order": "ferrimagnetic", "kind_of_order_is_decided_in_this_method": true, "net_moment_μB_per_formula_unit": 0.61, "dimensions_of_bonding": 3, "is_polar": false, "nearest_neighbours_Å": {"Ni–Pd": 2.57, "Cr–Pd": 2.61}, "neighbours": {"Cr": "8 Pd at 2.61 Å and 4 Ni at 2.78 Å [cuboctahedron]", "Ni": "8 Pd (2 at 2.57, 4 at 2.61 and 2 at 2.64 Å), 2 Ni at 2.70 Å and 2 Cr at 2.78 Å [cuboctahedron]", "Pd1": "2 Cr at 2.61 Å, 2 Ni at 2.64 Å and 8 Pd (4 at 2.76, 2 at 2.81 and 2 at 2.82 Å) [cuboctahedron]", "Pd2": "3 Ni (1 at 2.57 and 2 at 2.61 Å), 1 Cr at 2.61 Å and 8 Pd at 2.74 to 2.83 Å [cuboctahedron]"}, "shortest_distances_of_other_pairs_Å": {"Cr–Cr": 3.9}, "lowest_mixture_of_other_formulas": [{"formula": "CrPd3", "space_group": "Pm-3m", "share_of_atoms": 0.444, "formation_energy_eV_per_atom": -0.161, "structure_is_from": "the Materials Project"}, {"formula": "NiPd3", "space_group": "P4/mmm", "share_of_atoms": 0.444, "formation_energy_eV_per_atom": -0.023, "structure_is_by_analogy": true}, {"formula": "Ni", "share_of_atoms": 0.111}], "energy_above_that_mixture_meV_per_atom": 22}, "structure": {"cell": {"a": 3.896, "b": 11.026, "c": 11.662}, "sites": [["Cr", "4a", 0, 0, 0], ["Ni", "8i", 0, 0, 0.3304], ["Pd", "8h", 0, 0.3421, 0], ["Pd", "16m", 0, 0.157, 0.1672]], "relaxed_in": "r²SCAN", "before_relaxation": {"source": "a calculated one from the Alexandria database", "space_group": "Fmmm", "cell": {"a": 3.917, "b": 11.169, "c": 11.707}, "sites": [["Cr", "4a", 0, 0, 0], ["Ni", "8i", 0, 0, 0.3313], ["Pd", "8h", 0, 0.3433, 0], ["Pd", "16m", 0, 0.1572, 0.1663]]}}, "notes_on_the_results": {"notes": ["The formation energy is relative to antiferromagnetic bcc Cr, ferromagnetic fcc Ni and fcc Pd (ferromagnetic in r²SCAN, unlike the real metal; the moments lower that metal by about 10 meV per Pd atom)."]}, "run_times": {"relaxation_and_ground_state": ["The learned potential PET-OMat, first guess at the structure, which DFT may not use (9 atoms): 7 s on 4 vCPUs (AMD EPYC).", "r²SCAN single point, 6 runs (9 atoms): from 14 s (81 k-points, spin-polarised) to 26 s (320 k-points, spin-polarised, light settings) on 4 vCPUs (AMD EPYC), summing to 2.1 min.", "r²SCAN single point, 7 runs (spin-polarised): from 11 s (18 atoms, 160 k-points, light settings) to 42 s (18 atoms, 180 k-points, light settings) on 16 vCPUs (AMD EPYC), summing to 2.1 min.", "r²SCAN relaxation, 3 runs (spin-polarised, 5 steps): from 18 s to 22 s (both of those: 9 atoms, 375 k-points) on 16 vCPUs (AMD EPYC), summing to 60 s.", "r²SCAN single point with band energies (9 atoms, 648 k-points, bands at 259 k-points, spin-polarised): 30 s on 16 vCPUs (AMD EPYC).", "Together these used 67 vCPU-minutes."]}}